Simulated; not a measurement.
{"formula": "AgZn2MnS4", "space_group": "I-42m", "property": "orbital make-up of the electronic states", "method": {"name": "r²SCAN, with Löwdin's projections of the states", "program": "our DFT code", "known_error": "In our tests on 61 crystals, our DFT code and VASP agreed within 0.05 eV on a centre and 1 point on a share nine times in ten, but another choice of orbitals often changes a share by 10 to 60% of itself, and typically moves a centre by 0.1 eV, or by 0.3 for an early metal's d and 0.7 for a metal's p."}, "notes": ["Our DFT code projects the states on free atoms' orbitals, made orthogonal by Löwdin's method, and our own script averages over energy, so counts and shares are approximate.", "A shell's centre is the mean energy of the middle 80% of its filled states, over all its element's atoms, and its marks are the means around their 10% and 90% points. Its count includes its share of the bonds, so a formally empty shell has one too.", "In our tests against measurement (in arXiv:1505.05245 and arXiv:2007.11150), r²SCAN put the d states of Zn and Cd 1.6 to 3.2 eV too high.", "Energies are from the Fermi level, and states are counted down to −12 eV, or −17 for Zn 3d and S 3p. A shell may have gaps between its marks, so its centre is a mean and needn't be a level. Weight in a distant band can pull a mark far out, and the centre too.", "Densities of states are of both spins, and are converged to about 5%, except beside narrow peaks and in dips. Those at the Fermi level are averaged over about 0.1 eV, so beside a steep edge they take in its tail.", "The rest of the states lies in shells that aren't named, such as most elements' outer s, or in no orbital, as between the atoms. Most metals' empty p shells aren't projected on, so their neighbours' counts and shares take in part of that weight.", "The remaining notes are on the crystal's structure and ground state.", "Without a U, r²SCAN can turn an insulating sulfide or selenide with moments into a metal, as r²SCAN did GaV₄S₈ in our tests, though most such metals had no gap in HSE06 either.", "r²SCAN can give a metal moments that are too large, or that the real one lacks, and can choose the wrong order."], "caution": "The crystal's structure or ground state is in some doubt; see the notes after the results.", "values": {"filled_shells": {"Ag 4d": {"electrons_per_atom": 9.7, "centre_eV": -3.46, "lower_mark_eV": -4.7, "upper_mark_eV": -1.3}, "Zn 3d": {"electrons_per_atom": 10.0, "centre_eV": -6.64, "lower_mark_eV": -6.9, "upper_mark_eV": -5.8}, "Mn 3d": {"electrons_per_atom": 5.3, "centre_eV": -2.89, "lower_mark_eV": -4.4, "upper_mark_eV": -0.9}, "S 3p": {"electrons_per_atom": 5.1, "centre_eV": -3.09, "lower_mark_eV": -5.6, "upper_mark_eV": -0.9}}, "states_at_the_fermi_level_per_eV_per_atom": 0.36, "mean_states_per_eV_per_atom_in_ranges_from_the_fermi_level": {"−1.5 to 0 eV": 0.6, "−0.3 to 0 eV": 0.28, "0 to 0.3 eV": 0.32, "0 to 1.5 eV": 0.083}, "shares_at_the_fermi_level_percent": {"S 3p": 66, "Mn 3d": 19, "Ag 4d": 10, "Zn 3d": 1, "the rest": 4}, "states_at_the_fermi_level_per_eV_per_atom_of_its_element": {"Ag 4d": 0.29, "Zn 3d": 0.019, "Mn 3d": 0.55, "S 3p": 0.47}}, "structure": {"cell": {"a": 5.388, "c": 11.333}, "sites": [["Ag", "2a", 0, 0, 0], ["Zn", "4d", 0, 0.5, 0.25], ["Mn", "2b", 0, 0, 0.5], ["S", "8i", 0.2362, 0.2362, 0.3683]], "relaxed_in": "r²SCAN", "starting_structure": "a calculated one from the Alexandria database"}, "ground_state": {"method": "r²SCAN", "program": "our DFT code", "energy_above_hull_meV_per_atom": 65, "magnetic_order": "ferromagnetic"}, "notes_on_the_results": {"notes": ["Within 1.5 eV of the Fermi level the density of states, per eV and atom and averaged over about 0.1 eV, is highest (0.96) at −1.40 eV. Within 1.5 eV of the Fermi level it is lowest (0.000) at +1.25 eV.", "The remaining notes are on the crystal's structure and ground state.", "The Mn ions lie on a symmetry axis and, by a rough count from the net moment, may have their d level partly filled. Uniform strains that split it led to no clearly lower state, but no run started from a Jahn–Teller distortion that alternates from ion to ion. So r²SCAN could have missed a gap that needs such a distortion, or an order of the orbitals or charges."]}, "run_times": {"this_property": ["Our DFT code, r²SCAN single point with density of states (8 atoms, 7×7×7 k-mesh, 14×14×14 k-mesh for the density of states, spin-polarised): 52 s on 16 vCPUs (AMD EPYC)."]}}